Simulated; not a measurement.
{"formula": "Ca7In10", "space_group": "R-3m", "property": "relaxed structure and formation energy", "method": {"name": "r²SCAN", "program": "dft", "known_error": "On alloys and other crystals with few anions or none in our tests, it missed measured formation enthalpies by 0.05 eV per atom and volumes by 1.5% on average. Its competing phases and elements may have used any of our builds. Put on one zero, their energies agreed within 0.13 meV per atom in nine of ten, but about one magnetic run in fifty ended in another state."}, "notes": ["The hull is built from a list of measured and predicted phases of these elements, in the same method. Most of those were relaxed by a learned potential and then loosely by DFT, which in a few left the potential's cell as it was.", "The states at the Fermi level are averaged over about 0.1 eV.", "A label such as Ca1 counts that element's sites, in the structure's order.", "The formation energy is relative to fcc Ca and tetragonal In.", "Our list of phases has no other structure of this formula, so none was compared."], "caution": "Some of these results are doubtful; see the notes after them.", "structure": {"cell": {"a": 5.962, "c": 48.33}, "sites": [["Ca", "3a", 0, 0, 0], ["Ca", "6c", 0, 0, 0.1406], ["Ca", "6c", 0, 0, 0.3728], ["Ca", "6c", 0, 0, 0.4475], ["In", "6c", 0, 0, 0.205], ["In", "6c", 0, 0, 0.3085], ["In", "18h", 0.163, 0.837, 0.924]], "relaxed_in": "r²SCAN", "before_relaxation": {"source": "a guess, made by putting other elements into a known structure and scaling its cell", "space_group": "R-3m", "cell": {"a": 5.866, "c": 47.922}, "sites": [["Ca", "3a", 0, 0, 0], ["Ca", "6c", 0, 0, 0.1401], ["Ca", "6c", 0, 0, 0.3707], ["Ca", "6c", 0, 0, 0.4469], ["In", "6c", 0, 0, 0.2168], ["In", "6c", 0, 0, 0.2985], ["In", "18h", 0.1586, 0.8414, 0.9247]]}}, "values": {"formation_energy_eV_per_atom": -0.461, "energy_above_hull_meV_per_atom": 129, "cohesive_energy_eV_per_atom": 2.73, "band_gap_eV": 0.0, "states_at_fermi_level_per_eV_per_atom": 0.41, "unenhanced_sommerfeld_coefficient_mJ_per_K2_per_mol_of_atoms": 0.96, "density_g_per_cm3": 4.78, "volume_Å3_per_atom": 29.17, "magnetic_order": "none", "dimensions_of_bonding": 3, "is_polar": false, "nearest_neighbours_Å": {"In–In": 2.92, "Ca–In": 3.11}, "neighbours": {"Ca1": "12 In (6 at 3.64 and 6 at 4.04 Å) and 6 Ca at 3.94 Å", "Ca2": "7 In (1 at 3.12, 3 at 3.49 and 3 at 3.54 Å) and 3 Ca at 3.67 Å", "Ca3": "10 In (1 at 3.11, 6 at 3.47 and 3 at 3.51 Å) and 4 Ca (1 at 3.61 and 3 at 3.94 Å)", "Ca4": "9 In (6 at 3.50 and 3 at 3.51 Å) and 4 Ca (1 at 3.61 and 3 at 3.67 Å)", "In1": "3 In at 3.08 Å and 7 Ca (1 at 3.12, 3 at 3.49 and 3 at 3.51 Å)", "In2": "3 In at 3.04 Å and 7 Ca (1 at 3.11, 3 at 3.51 and 3 at 3.64 Å)", "In3": "6 In at 2.92 to 3.08 Å and 6 Ca (5 at 3.47 to 3.54 and 1 at 4.04 Å) [icosahedron]"}, "lowest_mixture_of_other_formulas": [{"formula": "CaIn2", "space_group": "P6_3/mmc", "share_of_atoms": 0.529, "formation_energy_eV_per_atom": -0.594, "structure_is_from": "the Materials Project"}, {"formula": "CaIn", "space_group": "I4/mmm", "share_of_atoms": 0.471, "formation_energy_eV_per_atom": -0.586, "structure_is_from": "the Materials Project"}], "energy_above_that_mixture_meV_per_atom": 129}, "notes_on_the_results": {"notes": ["DFT reaches this structure both by itself and after a learned potential has taken the relaxation's first steps. No distortion of lower symmetry was looked for, except any that an order of spins or orbitals brings, so the crystal may be unstable against one.", "The crystal's relaxation moved far from the starting structure.", "No moments survive from a start with parallel spins."]}, "run_times": {"relaxation_and_ground_state": ["The learned potential PET-MAD, first guess at the structure, which DFT may not use (17 atoms): 13 s on 4 vCPUs (AMD EPYC).", "r²SCAN single point, 3 runs (17 atoms): from 19 s (100 k-points, light settings) to 53 s (25 k-points, spin-polarised) on 4 vCPUs (Intel Xeon), summing to 2.1 min.", "r²SCAN single point, 2 runs (17 atoms): 12 s (196 k-points) and 19 s (100 k-points, spin-polarised, light settings) on 16 vCPUs.", "r²SCAN relaxation, 2 runs (17 atoms): 11 s (49 k-points, 6 steps) and 29 s (100 k-points, 4 steps) on 16 vCPUs.", "r²SCAN single point with band energies (17 atoms, 100 k-points, bands at 80 k-points): 42 s on 16 vCPUs (Intel Xeon).", "Together these used 39 vCPU-minutes."]}}